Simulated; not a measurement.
{"material": "amorphous SiO₂/largely crystalline HfO₂ with an oxide layer of 50% La and 50% Na", "family": "dipole layers between amorphous silica and largely crystalline hafnia", "design": {"dopant": "Na", "codopant": "La", "share": 50}, "added_cations_1e14_per_cm2": {"La": 3.63, "Na": 3.63}, "method": "Learned potentials made this structure. NEP89 quenched the two films, and PET-MAD relaxed them, and then, with every mass set to 25 u, melted the middle of the stack at 5000 K, held it at 3200 K for 4.5 ps, cooled it to 1400 K in 9 ps and then to 100 K, and relaxed it. r²SCAN at 500 eV (PAW, Γ point, dipole correction) then relaxed it for up to 12 steps, towards 0.12 eV/Å. Atoms tagged 0 stayed where the potentials put them, and those tagged 2 moved as one body. The undoped stacks' and crystalline oxides' values were calculated beforehand in the DFT code, with the same PAW files. A threshold shift is the vacuum step of a blank, which is the same stack with a layer of HfO₂, less this stack's.", "check_against_measurements": "This method missed its check: for six elements, differences between mean shifts were 0.32 V off, where 0.25 was allowed and predicting no change gives 0.44. That supports a large change's direction, and not its size. The other quantities are unchecked. No measured shift was compared for Na.", "limits": "There is no silicon channel, gate metal or fixed charge, and the layer was put at the interface by hand. The potentials have no explicit long-range electrostatics. PET-MAD's energies favour large dipoles more than r²SCAN's do, so it probably exaggerates differences between layers. The slab's free faces can set its gap. The melt's height is fixed by an assumed volume for each oxide, which the added thickness mostly repeats.", "note": "This is one small glass. Its step scatters from glass to glass by 0.6 to 1.2 V, depending on the layer, so only the mean of many is a prediction. A state's shares are as the DFT code divides it among the atoms, and another division would give other shares.", "zero_of_the_shifts": "The blank only adds HfO₂ to HfO₂, which should shift nothing, yet its vacuum step lies 0.26 ± 0.05 V from that of the stack with no layer, for an unknown cause. So the zero of these shifts is unsure by about that much, and those from the blank were mostly more negative than the measured ones.", "threshold_shift_of_all_cells_V": {"mean": -1.167, "standard_error": 0.083, "cells": 125, "mean_from_the_stack_with_no_layer": -0.897}, "r2SCAN": {"vacuum_step_hafnia_less_silica_eV": -0.497, "slab_gap_eV": 4.238, "highest_filled_state_shares": {"O": 0.96, "Si": 0.0, "Hf": 0.04, "La": 0.0, "Na": 0.0}, "lowest_empty_state_shares": {"O": 0.12, "Si": 0.01, "Hf": 0.0, "La": 0.87, "Na": 0.0}, "threshold_shift_V": -0.931, "largest_force_left_eV_per_angstrom": 0.159, "dopants": {"La": {"effective_coordination_number": 5.56, "oxygen_bond_angstrom": 2.447, "share_of_its_oxygens_on_Si": 0.74, "share_of_its_oxygens_on_Hf": 0.42}, "Na": {"effective_coordination_number": 3.74, "oxygen_bond_angstrom": 2.373, "share_of_its_oxygens_on_Si": 0.73, "share_of_its_oxygens_on_Hf": 0.4}}, "Si_O_Si_bridges": 39, "oxygens_on_one_Si": 18, "O_O_bonds": 0}, "structure_from_the_learned_potentials": {"cell_angstrom": [10.5, 10.5, 29.0], "elements": "O Si Si Si O O O Si O O O Si Si O Si O Si Si Si O Si O O Si O O O Si Si O O O O O Si O O Si O O Si O O O O Si O O Si O O O O Si O Si O O O Si Si O O Si O O O O O O O O O O O O O O O Hf O O O Hf O O O Hf O O Hf O Hf O O O O Hf O O O Hf O O Hf O O Hf Hf Hf O O O Hf O Hf O O O O O Hf Hf Hf Hf O O O Hf Hf O O Hf O O O Hf Hf Hf O Hf O O O O La Na Na O O La La O O O Na O La O Na", "tags": "0011110000011011100100011010011000111010011111001101010011111000110111101221211111121212122121112112222112212112212122121212211112221222112122211111111111111111", "positions_angstrom": [[3.377, 3.662, 6.042], [4.443, 4.417, 7.026], [7.359, 6.843, 9.061], [5.536, 0.355, 13.938], [6.06, 7.087, 15.663], [10.07, 7.295, 12.347], [4.053, 10.207, 8.491], [3.452, 9.07, 7.488], [10.32, 10.194, 5.856], [0.429, 7.787, 7.139], [9.6, 4.135, 7.354], [7.137, 6.426, 16.688], [4.766, 10.21, 9.982], [0.727, 4.237, 5.399], [4.584, 6.628, 14.933], [5.394, 1.704, 13.006], [10.33, 8.454, 11.218], [1.226, 7.245, 8.488], [0.24, 4.218, 8.472], [2.196, 7.56, 12.922], [5.361, 7.169, 6.971], [0.87, 9.965, 8.311], [9.397, 2.346, 5.365], [7.97, 9.428, 9.858], [0.771, 1.262, 10.114], [4.699, 8.564, 6.584], [7.313, 2.092, 11.251], [9.644, 3.925, 5.767], [10.428, 0.563, 8.986], [7.345, 7.567, 17.82], [8.944, 0.122, 9.458], [4.219, 6.012, 6.904], [7.773, 5.666, 7.998], [6.551, 6.678, 5.979], [1.634, 1.951, 11.282], [5.122, 3.64, 11.064], [10.238, 4.01, 10.009], [0.819, 9.331, 6.811], [6.618, 5.106, 17.419], [2.749, 7.837, 8.326], [1.814, 3.294, 6.245], [8.268, 8.177, 8.853], [2.45, 1.055, 12.301], [5.636, 0.882, 15.478], [0.385, 6.45, 14.609], [9.786, 7.126, 15.633], [6.019, 4.172, 6.634], [0.948, 5.666, 8.584], [5.769, 2.14, 11.454], [4.87, 1.231, 10.426], [9.992, 1.498, 7.733], [8.688, 8.911, 11.252], [1.41, 1.772, 5.835], [3.791, 4.006, 10.145], [2.364, 9.515, 6.36], [7.235, 5.285, 6.489], [6.955, 10.019, 13.778], [2.592, 3.014, 10.544], [0.472, 7.813, 9.866], [10.384, 4.213, 11.692], [0.888, 6.634, 13.068], [4.112, 3.984, 8.551], [5.928, 7.349, 8.499], [10.37, 1.303, 6.151], [7.069, 6.464, 10.587], [4.3, 9.854, 13.726], [1.483, 3.366, 7.843], [6.37, 9.649, 10.021], [3.901, 9.277, 10.973], [8.989, 4.485, 12.323], [3.364, 5.5, 10.502], [8.346, 4.826, 5.372], [1.086, 5.21, 12.303], [3.608, 5.204, 21.817], [0.107, 10.453, 21.814], [0.318, 10.082, 17.207], [7.107, 7.732, 21.627], [4.249, 5.07, 15.107], [6.945, 2.146, 17.408], [1.948, 8.754, 16.546], [3.051, 10.326, 17.169], [1.856, 0.464, 19.938], [3.696, 5.379, 18.543], [0.108, 3.73, 23.203], [4.597, 8.917, 18.983], [8.856, 2.437, 23.574], [9.031, 1.181, 19.957], [1.858, 1.067, 22.097], [5.744, 3.632, 19.684], [5.357, 7.689, 23.583], [3.608, 3.729, 23.2], [3.703, 2.236, 18.355], [5.36, 1.066, 22.097], [9.034, 8.422, 15.005], [5.134, 6.991, 13.413], [1.991, 8.2, 18.505], [3.606, 2.478, 21.614], [0.995, 1.249, 16.076], [7.34, 10.252, 18.563], [1.862, 4.877, 23.634], [3.608, 10.451, 21.811], [8.858, 6.322, 22.114], [1.857, 2.436, 23.568], [9.746, 1.516, 15.25], [2.431, 9.69, 13.004], [8.858, 10.133, 23.631], [0.109, 5.206, 21.821], [7.53, 8.528, 19.518], [0.107, 8.986, 23.21], [3.671, 0.236, 19.058], [5.566, 6.515, 20.034], [5.358, 2.435, 23.569], [0.1, 2.482, 21.616], [7.082, 1.877, 19.323], [5.358, 4.876, 23.633], [0.171, 6.982, 19.085], [0.099, 7.733, 21.628], [8.855, 7.69, 23.589], [1.812, 6.426, 20.116], [7.106, 2.48, 21.614], [1.755, 3.622, 20.034], [8.857, 1.07, 22.1], [3.64, 3.741, 19.661], [5.36, 6.318, 22.111], [7.109, 3.729, 23.202], [9.532, 8.845, 19.382], [5.349, 0.966, 20.005], [10.459, 5.134, 18.502], [0.05, 0.114, 19.126], [3.608, 8.985, 23.206], [7.11, 5.205, 21.819], [1.859, 10.132, 23.628], [10.426, 3.401, 19.41], [5.357, 10.132, 23.629], [1.855, 7.69, 23.581], [8.86, 4.878, 23.635], [7.022, 5.126, 19.399], [3.607, 7.185, 19.432], [7.108, 8.984, 23.209], [8.359, 3.642, 19.526], [1.858, 6.319, 22.111], [7.109, 10.452, 21.814], [3.606, 7.73, 21.626], [8.632, 6.51, 19.955], [0.538, 2.774, 12.18], [4.635, 7.086, 11.165], [2.397, 3.883, 13.861], [5.09, 9.183, 16.612], [0.717, 9.605, 11.822], [0.181, 7.432, 16.946], [7.598, 7.852, 13.31], [7.981, 0.427, 16.189], [1.588, 9.981, 14.849], [0.273, 1.966, 18.025], [2.46, 2.474, 15.608], [7.658, 4.169, 10.55], [8.524, 6.106, 15.887], [4.65, 2.986, 16.33], [3.489, 7.633, 15.697], [8.85, 2.064, 12.903]]}, "structure_after_r2SCAN": {"cell_angstrom": [10.5, 10.5, 29.0], "elements": "O Si Si Si O O O Si O O O Si Si O Si O Si Si Si O Si O O Si O O O Si Si O O O O O Si O O Si O O Si O O O O Si O O Si O O O O Si O Si O O O Si Si O O Si O O O O O O O O O O O O O O O Hf O O O Hf O O O Hf O O Hf O Hf O O O O Hf O O O Hf O O Hf O O Hf Hf Hf O O O Hf O Hf O O O O O Hf Hf Hf Hf O O O Hf Hf O O Hf O O O Hf Hf Hf O Hf O O O O La Na Na O O La La O O O Na O La O Na", "tags": "0011110000011011100100011010011000111010011111001101010011111000110111101221211111121212122121112112222112212112212122121212211112221222112122211111111111111111", "positions_angstrom": [[3.377, 3.662, 6.042], [4.443, 4.417, 7.026], [7.388, 6.868, 9.017], [5.921, -0.304, 13.64], [6.657, 6.163, 15.385], [10.414, 7.288, 12.332], [4.053, 10.207, 8.491], [3.452, 9.07, 7.488], [10.32, 10.194, 5.856], [0.429, 7.787, 7.139], [9.6, 4.135, 7.354], [7.792, 5.424, 16.296], [4.895, 10.225, 9.892], [0.727, 4.237, 5.399], [5.148, 5.799, 14.664], [5.682, 1.11, 12.77], [10.478, 8.465, 11.209], [1.226, 7.245, 8.488], [0.24, 4.218, 8.472], [2.551, 7.489, 12.494], [5.361, 7.169, 6.971], [0.87, 9.965, 8.311], [9.397, 2.346, 5.365], [8.058, 9.354, 9.876], [0.815, 1.286, 10.081], [4.699, 8.564, 6.584], [7.554, 2.188, 11.318], [9.644, 3.925, 5.767], [10.428, 0.563, 8.986], [8.035, 6.353, 17.6], [8.968, 0.116, 9.515], [4.219, 6.012, 6.904], [7.773, 5.666, 7.998], [6.551, 6.678, 5.979], [1.677, 1.977, 11.251], [5.207, 3.463, 11.141], [10.182, 3.975, 9.973], [0.819, 9.331, 6.811], [7.343, 4.025, 16.922], [2.749, 7.837, 8.326], [1.814, 3.294, 6.245], [8.303, 8.185, 8.765], [2.521, 1.119, 12.304], [6.127, 0.183, 15.178], [1.04, 6.258, 14.37], [10.278, 6.533, 15.422], [6.019, 4.172, 6.634], [0.948, 5.666, 8.584], [6.0, 2.0, 11.406], [5.217, 1.252, 10.163], [9.992, 1.498, 7.733], [8.845, 8.759, 11.192], [1.41, 1.772, 5.835], [3.938, 3.967, 10.184], [2.364, 9.515, 6.36], [7.235, 5.285, 6.489], [7.252, 9.268, 13.407], [2.656, 3.042, 10.545], [0.533, 7.812, 9.847], [10.466, 4.25, 11.603], [1.295, 6.542, 12.789], [4.112, 3.984, 8.551], [5.928, 7.349, 8.499], [10.37, 1.303, 6.151], [7.212, 6.474, 10.556], [4.608, 9.287, 13.405], [1.483, 3.366, 7.843], [6.443, 9.533, 10.042], [3.936, 9.426, 10.896], [9.14, 4.787, 12.276], [3.676, 5.489, 10.549], [8.346, 4.826, 5.372], [1.285, 5.169, 11.946], [4.369, 4.152, 21.441], [0.867, 9.401, 21.438], [0.977, 9.263, 16.916], [7.867, 6.68, 21.25], [4.816, 4.244, 14.75], [7.671, 1.216, 17.088], [2.546, 7.954, 16.217], [3.766, 9.359, 16.857], [2.599, -0.522, 19.587], [4.458, 4.327, 18.121], [0.868, 2.678, 22.826], [5.31, 7.913, 18.618], [9.616, 1.384, 23.198], [9.674, 0.133, 19.62], [2.618, 0.015, 21.72], [6.519, 2.674, 19.312], [6.117, 6.637, 23.206], [4.369, 2.677, 22.823], [4.421, 1.263, 18.073], [6.12, 0.014, 21.72], [9.362, 7.774, 14.951], [5.607, 6.309, 13.178], [2.684, 7.21, 18.1], [4.366, 1.426, 21.237], [1.512, 0.549, 15.847], [8.026, 9.185, 18.098], [2.622, 3.825, 23.257], [4.368, 9.399, 21.434], [9.618, 5.27, 21.738], [2.617, 1.384, 23.191], [10.285, 0.832, 14.982], [2.707, 9.647, 12.736], [9.618, 9.081, 23.254], [0.869, 4.154, 21.445], [8.259, 7.556, 19.158], [0.867, 7.934, 22.833], [4.41, -0.74, 18.721], [6.279, 5.462, 19.662], [6.118, 1.383, 23.192], [0.86, 1.43, 21.239], [7.813, 0.936, 18.982], [6.118, 3.824, 23.256], [0.909, 6.065, 18.786], [0.859, 6.681, 21.251], [9.615, 6.638, 23.212], [2.595, 5.456, 19.743], [7.867, 1.428, 21.238], [2.527, 2.729, 19.797], [9.617, 0.017, 21.723], [4.402, 2.76, 19.365], [6.12, 5.266, 21.734], [7.869, 2.676, 22.826], [10.239, 7.904, 19.096], [6.118, -0.048, 19.64], [11.256, 4.227, 18.13], [0.75, -0.813, 18.835], [4.368, 7.933, 22.829], [7.87, 4.153, 21.442], [2.619, 9.08, 23.251], [11.202, 2.571, 19.136], [6.117, 9.079, 23.252], [2.615, 6.638, 23.204], [9.62, 3.826, 23.258], [7.791, 4.18, 18.946], [4.353, 6.167, 19.008], [7.868, 7.932, 22.832], [9.119, 2.694, 19.182], [2.618, 5.267, 21.734], [7.869, 9.399, 21.438], [4.366, 6.677, 21.249], [9.407, 5.492, 19.617], [0.526, 2.788, 12.127], [4.771, 7.201, 11.245], [2.929, 3.221, 13.764], [5.722, 8.322, 16.238], [0.862, 9.642, 11.756], [0.65, 6.651, 16.755], [8.021, 6.945, 13.037], [8.53, -0.45, 15.768], [2.092, 9.404, 14.627], [0.977, 1.099, 17.823], [3.015, 1.731, 15.425], [7.718, 4.189, 10.474], [9.171, 5.304, 15.413], [5.255, 2.247, 16.084], [4.073, 6.794, 15.402], [9.161, 1.698, 12.897]]}, "run_times": ["melt and quench of 2 cells with the learned potential PET-MAD, 64 runs (160 atoms): 2,275 to 6,032 s each on 4 vCPUs (AMD EPYC, Intel Xeon).", "r²SCAN relaxation, 125 runs (160 atoms): 146 to 963 s each on 16 vCPUs (AMD EPYC, Intel Xeon).", "HSE06 single point, 4 runs (160 atoms): 442 to 851 s each on 16 vCPUs (AMD EPYC, Intel Xeon)."]}